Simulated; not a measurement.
{"material": "amorphous SiO₂/largely crystalline HfO₂ with an oxide layer of 75% Al and 25% Sr", "family": "dipole layers between amorphous silica and largely crystalline hafnia", "design": {"dopant": "Al", "codopant": "Sr", "share": 25}, "added_cations_1e14_per_cm2": {"Al": 5.44, "Sr": 1.81}, "method": "Learned potentials made this structure. NEP89 quenched the two films, and PET-MAD relaxed them, and then, with every mass set to 25 u, melted the middle of the stack at 5000 K, held it at 3200 K for 4.5 ps, cooled it to 1400 K in 9 ps and then to 100 K, and relaxed it. r²SCAN at 500 eV (PAW, Γ point, dipole correction) then relaxed it for up to 12 steps, towards 0.12 eV/Å. Atoms tagged 0 stayed where the potentials put them, and those tagged 2 moved as one body. The undoped stacks' and crystalline oxides' values were calculated beforehand in the DFT code, with the same PAW files. A threshold shift is the vacuum step of a blank, which is the same stack with a layer of HfO₂, less this stack's.", "check_against_measurements": "This method missed its check: for six elements, differences between mean shifts were 0.32 V off, where 0.25 was allowed and predicting no change gives 0.44. That supports a large change's direction, and not its size. The other quantities are unchecked. Measured with Al alone, in other stacks: +40 mV for each 10¹⁴/cm² (Suarez-Segovia et al., IEEE Electron Device Letters), and +0.12 V for 0.56 nm of its oxide (Zheng et al., IEEE Transactions on Electron Devices, 2022). Measured with Sr alone, in other stacks: the most negative of five caps of unknown dose (Kirsch et al., Applied Physics Letters, 2008), whose shifts were 0.25 to 0.6 V in size (Sivasubramani et al., VLSI Symposium 2007).", "limits": "There is no silicon channel, gate metal or fixed charge, and the layer was put at the interface by hand. The potentials have no explicit long-range electrostatics. PET-MAD's energies favour large dipoles more than r²SCAN's do, so it probably exaggerates differences between layers. The slab's free faces can set its gap. The melt's height is fixed by an assumed volume for each oxide, which the added thickness mostly repeats.", "note": "This is one small glass. Its step scatters from glass to glass by 0.6 to 1.2 V, depending on the layer, so only the mean of many is a prediction. A state's shares are as the DFT code divides it among the atoms, and another division would give other shares.", "zero_of_the_shifts": "The blank only adds HfO₂ to HfO₂, which should shift nothing, yet its vacuum step lies 0.26 ± 0.05 V from that of the stack with no layer, for an unknown cause. So the zero of these shifts is unsure by about that much, and those from the blank were mostly more negative than the measured ones. This layer's mean shift is negative from the blank and positive from the stack with no layer, so the calculation doesn't show which way it moves a threshold.", "threshold_shift_of_all_cells_V": {"mean": -0.218, "standard_error": 0.081, "cells": 128, "mean_from_the_stack_with_no_layer": 0.046}, "r2SCAN": {"vacuum_step_hafnia_less_silica_eV": -1.861, "slab_gap_eV": 4.141, "highest_filled_state_shares": {"O": 0.96, "Si": 0.03, "Hf": 0.0, "Sr": 0.0, "Al": 0.01}, "lowest_empty_state_shares": {"O": 0.39, "Si": 0.0, "Hf": 0.61, "Sr": 0.0, "Al": 0.0}, "threshold_shift_V": 0.854, "largest_force_left_eV_per_angstrom": 0.119, "dopants": {"Al": {"effective_coordination_number": 4.17, "oxygen_bond_angstrom": 1.791, "share_of_its_oxygens_on_Si": 0.44, "share_of_its_oxygens_on_Hf": 0.72}, "Sr": {"effective_coordination_number": 5.62, "oxygen_bond_angstrom": 2.557, "share_of_its_oxygens_on_Si": 0.36, "share_of_its_oxygens_on_Hf": 0.82}}, "Si_O_Si_bridges": 40, "oxygens_on_one_Si": 16, "O_O_bonds": 0}, "structure_from_the_learned_potentials": {"cell_angstrom": [10.5, 10.5, 29.0], "elements": "O Si O Si O O O O O O Si O Si O O O O Si O Si O O O Si O O Si O O O O Si Si Si O O Si O Si O O O O O O O Si Si Si O Si O Si Si O Si O O O O Si O Si Si O O O O O O Si O O Hf O O Hf Hf Hf Hf O Hf O O Hf O Hf Hf Hf Hf O Hf O O O Hf O O Hf Hf O O O O O O O O O O O Hf Hf O O O O O Hf O Hf Hf O Hf Hf O O O Hf O O O O O O O Hf O O O O O O O O Sr O O Al Al O O O Sr O O O Al Al O Al Al O", "tags": "0111001110100100101001000110011000001110001100011101000001111011111110112112122221121222211112211221122221221212112122212112111222211211111212111111111111111111111", "positions_angstrom": [[3.092, 1.121, 7.778], [6.771, 7.595, 13.996], [5.061, 6.354, 10.223], [3.791, 10.038, 12.11], [2.183, 6.984, 5.987], [3.866, 6.94, 8.028], [2.06, 2.173, 9.877], [8.653, 7.002, 11.15], [3.758, 1.104, 11.606], [9.058, 6.115, 8.696], [1.295, 9.399, 10.87], [5.565, 9.463, 7.62], [1.804, 0.98, 8.744], [0.155, 5.439, 10.488], [3.583, 2.873, 5.964], [0.832, 9.074, 6.626], [9.895, 2.215, 10.216], [8.568, 6.41, 7.186], [1.957, 10.073, 9.554], [7.041, 9.083, 8.182], [3.903, 4.361, 8.261], [7.87, 6.474, 14.265], [1.005, 6.893, 8.299], [4.42, 4.039, 6.747], [9.868, 6.897, 6.297], [4.568, 9.02, 11.1], [7.656, 1.03, 12.113], [9.535, 0.22, 5.618], [8.294, 2.97, 8.247], [10.434, 10.252, 11.116], [2.236, 9.6, 12.179], [8.001, 0.454, 6.15], [0.483, 0.132, 6.352], [3.167, 1.306, 6.173], [6.786, 10.088, 5.412], [8.024, 4.979, 6.563], [1.208, 6.474, 9.844], [4.589, 2.864, 14.376], [8.1, 2.687, 16.652], [7.524, 7.674, 7.428], [7.779, 2.079, 5.972], [0.487, 0.898, 7.799], [7.003, 8.796, 9.716], [7.455, 1.21, 16.369], [7.997, 10.326, 7.68], [5.934, 3.531, 6.954], [3.774, 6.914, 6.383], [8.418, 2.854, 9.876], [2.548, 2.19, 11.437], [1.074, 7.842, 10.695], [7.532, 3.424, 6.896], [3.788, 6.997, 12.482], [3.947, 5.738, 9.134], [5.308, 9.598, 6.023], [4.627, 8.132, 5.672], [0.841, 7.464, 6.775], [4.285, 0.281, 5.606], [7.415, 1.844, 10.685], [6.368, 7.618, 12.312], [9.259, 7.79, 16.391], [10.295, 1.324, 11.505], [4.343, 5.45, 5.919], [9.072, 5.749, 10.264], [4.889, 7.44, 11.45], [8.272, 4.349, 10.509], [0.134, 5.221, 16.368], [3.027, 3.511, 12.263], [2.611, 5.718, 10.025], [9.167, 1.538, 12.649], [1.712, 0.873, 5.541], [3.281, 3.728, 13.879], [6.645, 1.491, 13.23], [3.644, 3.071, 21.581], [4.626, 9.2, 15.773], [5.223, 6.856, 18.425], [8.844, 8.317, 23.535], [8.422, 9.576, 16.123], [10.141, 3.066, 23.164], [2.23, 8.319, 22.063], [4.893, 3.067, 23.165], [6.364, 10.067, 21.773], [3.548, 2.34, 16.416], [3.609, 9.278, 17.454], [8.893, 6.566, 21.578], [6.527, 0.737, 18.314], [8.844, 1.319, 23.535], [10.141, 6.566, 23.163], [10.142, 10.066, 23.164], [7.478, 1.317, 22.06], [8.836, 5.854, 15.941], [2.766, 8.31, 19.949], [6.118, 4.909, 18.376], [4.907, 4.752, 19.896], [8.893, 10.066, 21.578], [3.595, 8.32, 23.539], [8.948, 6.52, 19.445], [8.149, 3.844, 15.568], [3.594, 4.823, 23.539], [2.228, 4.82, 22.064], [3.586, 3.249, 19.434], [7.788, 5.983, 17.686], [0.785, 4.817, 23.586], [3.594, 1.32, 23.538], [8.844, 4.818, 23.536], [1.116, 6.569, 21.774], [9.552, 2.539, 17.379], [8.895, 3.067, 21.577], [6.038, 8.316, 23.583], [2.082, 1.143, 16.874], [6.366, 3.066, 21.775], [10.344, 1.604, 19.615], [4.892, 10.066, 23.164], [9.86, 9.98, 19.598], [10.211, 8.017, 19.404], [6.037, 1.316, 23.586], [7.488, 7.96, 19.817], [1.115, 3.067, 21.776], [1.116, 10.069, 21.775], [7.479, 4.817, 22.06], [2.522, 1.437, 19.885], [2.228, 1.318, 22.064], [3.428, 6.484, 19.416], [4.505, 3.911, 17.502], [7.478, 8.317, 22.06], [3.425, 10.112, 19.265], [2.379, 4.81, 20.017], [1.931, 3.281, 18.053], [3.644, 10.068, 21.58], [4.892, 6.566, 23.164], [6.365, 6.566, 21.773], [3.644, 6.57, 21.579], [7.645, 4.78, 19.941], [4.619, 1.547, 18.459], [0.786, 8.317, 23.587], [3.349, 5.214, 14.397], [8.497, 10.115, 18.195], [8.952, 3.059, 19.399], [7.18, 3.1, 17.987], [10.135, 4.804, 19.069], [0.786, 1.316, 23.588], [7.555, 1.44, 19.897], [6.037, 4.816, 23.586], [5.464, 9.774, 19.366], [2.119, 6.292, 17.956], [10.084, 10.303, 15.581], [0.129, 1.937, 14.912], [7.183, 9.06, 14.539], [4.787, 0.781, 15.796], [7.691, 8.425, 11.218], [6.206, 8.317, 18.658], [2.248, 2.973, 14.901], [5.356, 7.338, 14.787], [1.167, 1.791, 12.251], [1.22, 8.464, 16.798], [3.012, 8.154, 15.131], [7.807, 9.962, 11.948], [1.156, 10.169, 18.705], [5.235, 1.245, 14.108], [3.702, 6.861, 14.191], [6.353, 9.196, 17.098], [1.247, 1.511, 18.441], [1.032, 4.889, 17.872], [4.475, 10.166, 13.591]]}, "structure_after_r2SCAN": {"cell_angstrom": [10.5, 10.5, 29.0], "elements": "O Si O Si O O O O O O Si O Si O O O O Si O Si O O O Si O O Si O O O O Si Si Si O O Si O Si O O O O O O O Si Si Si O Si O Si Si O Si O O O O Si O Si Si O O O O O O Si O O Hf O O Hf Hf Hf Hf O Hf O O Hf O Hf Hf Hf Hf O Hf O O O Hf O O Hf Hf O O O O O O O O O O O Hf Hf O O O O O Hf O Hf Hf O Hf Hf O O O Hf O O O O O O O Hf O O O O O O O O Sr O O Al Al O O O Sr O O O Al Al O Al Al O", "tags": "0111001110100100101001000110011000001110001100011101000001111011111110112112122221121222211112211221122221221212112122212112111222211211111212111111111111111111111", "positions_angstrom": [[3.092, 1.121, 7.778], [6.456, 7.383, 13.882], [5.086, 6.302, 10.17], [3.676, 9.955, 12.168], [2.183, 6.984, 5.987], [3.866, 6.94, 8.028], [2.028, 2.176, 9.863], [8.594, 6.961, 11.17], [3.646, 0.97, 11.59], [9.058, 6.115, 8.696], [1.209, 9.368, 10.881], [5.565, 9.463, 7.62], [1.804, 0.98, 8.744], [0.13, 5.415, 10.482], [3.583, 2.873, 5.964], [0.832, 9.074, 6.626], [9.808, 2.152, 10.221], [8.568, 6.41, 7.186], [1.899, 10.087, 9.598], [7.041, 9.083, 8.182], [3.903, 4.361, 8.261], [7.472, 6.187, 14.134], [1.005, 6.893, 8.299], [4.42, 4.039, 6.747], [9.868, 6.897, 6.297], [4.422, 8.924, 11.145], [7.468, 0.984, 12.075], [9.535, 0.22, 5.618], [8.294, 2.97, 8.247], [10.309, 10.16, 11.119], [2.115, 9.521, 12.23], [8.001, 0.454, 6.15], [0.483, 0.132, 6.352], [3.167, 1.306, 6.173], [6.786, 10.088, 5.412], [8.024, 4.979, 6.563], [1.184, 6.45, 9.834], [4.277, 2.429, 14.558], [7.349, 2.355, 16.362], [7.524, 7.674, 7.428], [7.779, 2.079, 5.972], [0.487, 0.898, 7.799], [6.968, 8.769, 9.706], [6.751, 0.912, 15.832], [7.997, 10.326, 7.68], [5.934, 3.531, 6.954], [3.774, 6.914, 6.383], [8.358, 2.83, 9.874], [2.458, 2.072, 11.429], [1.019, 7.811, 10.683], [7.532, 3.424, 6.896], [3.641, 6.744, 12.328], [3.947, 5.738, 9.134], [5.308, 9.598, 6.023], [4.627, 8.132, 5.672], [0.841, 7.464, 6.775], [4.285, 0.281, 5.606], [7.309, 1.843, 10.658], [6.215, 7.495, 12.222], [8.713, 7.388, 16.432], [10.161, 1.234, 11.498], [4.343, 5.45, 5.919], [9.044, 5.728, 10.261], [4.758, 7.338, 11.393], [8.24, 4.329, 10.504], [-0.542, 4.683, 16.162], [2.974, 3.346, 12.288], [2.602, 5.721, 10.009], [9.004, 1.466, 12.625], [1.712, 0.873, 5.541], [3.121, 3.424, 13.914], [6.379, 1.376, 13.147], [2.782, 2.666, 21.36], [4.038, 8.875, 15.622], [4.438, 6.469, 18.207], [7.982, 7.913, 23.314], [7.97, 9.193, 16.051], [9.279, 2.662, 22.942], [1.368, 7.914, 21.842], [4.031, 2.662, 22.944], [5.503, 9.662, 21.552], [2.97, 1.927, 16.327], [2.906, 8.901, 17.255], [8.031, 6.161, 21.357], [5.679, 0.329, 18.021], [7.982, 0.915, 23.314], [9.279, 6.161, 22.942], [9.28, 9.661, 22.943], [6.616, 0.912, 21.839], [8.206, 5.459, 15.829], [1.974, 7.916, 19.728], [5.335, 4.534, 18.19], [4.092, 4.39, 19.711], [8.031, 9.661, 21.357], [2.733, 7.915, 23.318], [8.17, 6.15, 19.245], [7.39, 3.585, 15.372], [2.733, 4.419, 23.318], [1.367, 4.415, 21.843], [2.774, 2.866, 19.269], [7.012, 5.618, 17.489], [-0.077, 4.412, 23.365], [2.733, 0.915, 23.317], [7.983, 4.414, 23.315], [0.254, 6.164, 21.554], [8.749, 2.125, 17.149], [8.033, 2.662, 21.356], [5.176, 7.911, 23.362], [1.413, 0.77, 16.673], [5.504, 2.662, 21.554], [9.548, 1.223, 19.398], [4.03, 9.661, 22.944], [9.099, 9.616, 19.429], [9.407, 7.657, 19.37], [5.175, 0.912, 23.365], [6.677, 7.562, 19.61], [0.254, 2.662, 21.555], [0.254, 9.664, 21.554], [6.617, 4.412, 21.839], [1.685, 1.03, 19.694], [1.366, 0.914, 21.843], [2.634, 6.094, 19.197], [3.716, 3.539, 17.376], [6.616, 7.913, 21.839], [2.63, 9.724, 19.062], [1.532, 4.44, 19.789], [1.125, 2.857, 17.89], [2.782, 9.663, 21.359], [4.03, 6.161, 22.943], [5.503, 6.162, 21.552], [2.782, 6.165, 21.358], [6.82, 4.358, 19.712], [3.819, 1.189, 18.41], [-0.075, 7.912, 23.366], [3.32, 4.905, 14.416], [7.737, 9.866, 18.018], [8.101, 2.624, 19.174], [6.359, 2.663, 17.674], [9.31, 4.422, 18.843], [-0.075, 0.912, 23.366], [6.689, 1.092, 19.663], [5.175, 4.411, 23.364], [4.697, 9.385, 19.112], [1.339, 5.906, 17.733], [9.6, 9.957, 15.52], [-0.29, 1.717, 14.923], [6.949, 8.817, 14.376], [4.368, 0.412, 16.019], [7.599, 8.367, 11.218], [5.436, 7.912, 18.434], [1.89, 2.764, 14.778], [5.011, 7.177, 14.634], [1.055, 1.676, 12.204], [0.67, 8.096, 16.471], [2.547, 7.771, 14.862], [7.658, 9.916, 11.932], [0.376, 9.768, 18.472], [5.32, 0.971, 14.439], [3.428, 6.54, 14.004], [5.731, 8.781, 16.896], [0.479, 1.107, 18.233], [0.278, 4.474, 17.732], [4.316, 10.014, 13.693]]}, "run_times": ["melt and quench of 2 cells with the learned potential PET-MAD, 64 runs (163 atoms): 3,071 to 5,896 s each on 4 vCPUs (AMD EPYC, Intel Xeon).", "r²SCAN relaxation, 128 runs (163 atoms): 116 to 960 s each on 16 vCPUs (AMD EPYC, Intel Xeon).", "HSE06 single point, 4 runs (163 atoms): 497 to 855 s each on 16 vCPUs (AMD EPYC, Intel Xeon)."]}